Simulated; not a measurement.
{"property": "capture of carriers at a defect's level", "host": "rock-salt MgO", "formula": "MgO", "space_group": "Fm-3m", "defect": "Zn on a site of Mg", "symbol": "Zn_Mg", "level": "(+1/0)", "series": ["Capture at the levels of Zn_Mg in rock-salt MgO", "Capture at the (+1/0) level of Zn_Mg in rock-salt MgO, alone and with a neighbouring defect", "Capture at the (+1/0) level of defects on a site of Mg in rock-salt MgO", "Capture at the (+1/0) level of Zn on a cation's site, in several hosts"], "method": "Every value is calculated by DFT, and not measured, in our plane-wave PAW DFT code. Each is under its method's name: the screened hybrid HSE06; DD-r²SCAN, which is r²SCAN with a share of 1/ε∞ = 0.333 of unscreened exact exchange; the middle-range hybrid HISS; or plain r²SCAN, whose gap is too narrow. The cell has 160 sites, on r²SCAN's lattice, with one mean-value k-point and smooth cutoffs centred on 510 eV (HSE06 and HISS) and 540 eV (DD-r²SCAN and r²SCAN). Each charge's start came from a search of many sites, shapes and spins in r²SCAN and HSE06. HSE06 relaxed those starts. To find two states that a downhill path joins, one charge's structure is then given the other charge and relaxed. Each method relaxed both states at those spins, and followed each along the line through the minima, with closed shells kept unpolarised. Lower electronic states were searched for at both minima's structures, and not at the other points. The points take a looser SCF tolerance than the default, which moved a test's energy by under 0.2 meV. Where the carrier leaves its orbital on the defect, the difference of the two curves is extended as a straight line. Levels have Kumagai and Oba's correction (Phys. Rev. B 89, 195205), and count from that method's own band edges. The ions beyond the cell are added, as a second vibration that a point charge displaces, to the relaxation energies, Huang–Rhys factors, light, barriers and cross-sections. Cross-sections follow Alkauskas, Yan and Van de Walle (Phys. Rev. B 90, 075202), on each method's anharmonic curves. All take HSE06's electron–phonon coupling with the bands within 26 meV of the edge, uncorrected for the cell's charge, and a point charge's Sommerfeld factor at HSE06's harmonic mean mass. That analysis is by our own code. There is no spin–orbit coupling, dispersion term, vibrational entropy or narrowing of the gap by vibrations.", "lab_check": {"result": "This kind missed most of the marks that were set before it was compared with measurements. Only its levels passed. The figures are HSE06's, mostly for Si, Ge and GaN, and no gate oxide or silicon nitride was checked.", "levels": "Passed in HSE06 and DD-r²SCAN, and missed in the other two. 55 of 57 were found, and missed by 0.13 eV on average (10% of the gap), and by up to 0.67. DD-r²SCAN's missed by 0.13, HISS's by 0.18 and r²SCAN's by 0.28. Differences within a host missed by 0.14 eV, which is 90% of their mean size, though those over 0.2 eV had the right sign in 93% of pairs. The only three in oxides (Ga₂O₃ and ZnO) were all about 0.4 eV too shallow (34 to 71% of their depth). HSE06's gaps of GaN and AlN are 8% too narrow, and the other hybrids' 5 to 16% too wide. Oxides' gaps may be further off.", "relaxation_energies": "Missed. 20 were too large by 0.17 eV on average (53% of the measured mean), as an offset and not a factor, and the other hybrids' were larger still. In GaN about 0.07 eV of that comes from how the measured ones are defined. Changes within a host were good to 28%, and those over 0.1 eV had the right sign in 96% of pairs. Ten phonon energies were 37% too low, largely as they leave out the ions beyond the cell.", "light": "Missed. All 16 energies were too low, by 0.45 eV on average (17%; DD-r²SCAN's missed by 12% and HISS's by 11%) and by up to 1.3 in ZnO, though changes over 0.2 eV within a host all had the right sign. Ten widths in GaN were within 11% on average, but their order was unreliable.", "cross_sections": "Missed badly. 30 of 44 got a value. The 16 that release under three times their relaxation energy were off by a median factor of 10, and by up to 10⁵. The other 14 were off by a median factor of about 6,000, and by up to 10¹⁰ or more, nearly all too low, as were all 7 at attractive centres.", "barriers": "Missed. The cross-sections' own had a value for only 11, which missed by 0.02 eV on average, or as much as their size. Of the 16 classical barriers on the curves, 8 were under 0.1 eV, and the rest were 0.12 to 2.3 eV. So a high barrier or a small cross-section here doesn't show that the real capture is slow."}, "known_error": "A random sample, of 69 levels of 25 defects, was repeated in HSE06 in a cell about twice as large, at one k-point. In gaps over 2 eV the levels moved by 0.3% of the gap on average, the relaxation energies by 1.5% of their mean and the barriers by 5% of theirs. In narrower gaps those were 1.3%, 7% and 27%, the last mostly in a few cases. Cross-sections typically moved under twofold, but at worst by over 10⁵ (in Ge). By the later, fuller set of those repeats, about one in nine distances between the minima, and one in seven Huang–Rhys factors, moved by 10% or more. Searching 26 crossings in all coordinates changed their barriers by about 20% of their mean, and lowered 5 by over 0.1 eV. In a small cell, VASP's HSE06 repeated 172 sums of the two relaxation energies to 0.3% of their mean in the wider gaps, and to 0.5% in the narrower. In one more it ended in another electronic state, and was 55% higher. A barrier that rests on an extended curve is rough. Searching 47 defects again, with three times the random moves, found a state that was over 0.1 eV lower at 5 of their 154 stable charges (3%), all in oxides.", "definitions": "Q is the mass-weighted distance along the straight line from the higher charge's minimum (x = 0) to the lower's (x = 1). A charge's relaxation energy is its energy at the other's structure above its own minimum. Its phonon energy is from the cell's curvature along Q about that minimum, and its Huang–Rhys factor counts the phonons in its relaxation. A barrier on the curves is the least classical energy at which the two states meet, with the carrier at its band's edge. Tunnelling or a crossing off the line can make a real activation energy far lower, and a repulsive centre's field adds to it. Marcus's is (released − λ)²/4λ, for the mean relaxation energy λ, where the two are within twofold. A capture is inverted if it releases more than the final charge's relaxation energy. Light's energies are vertical ones, between the level and that band's edge. They're given where they lie in the gap and both charges keep the carrier on the defect, and don't show that it glows. A width is at half height, for a Gaussian. It takes one vibration along the line for all those in the cell, and so is narrower than they would give wherever soft and stiff ones both take part. A cross-section is for direct capture by many phonons alone, into one final structure, and is the coefficient over √(3kT/m), with the density-of-states mass. It leaves out capture through excited or hydrogen-like states, other vibrations, Auger capture and light, so a real one can be far larger. The carrier is taken to be in its band, though many oxides trap holes by themselves. A host's atom between the sites, with an empty site beside it, has sometimes just swung aside by about 1 Å, with its bonds whole. A small v is a vacancy.", "notes_with_values_in_HSE06_unless_they_name_another_method": ["Some of these results are doubtful; see the notes after them."], "band_gap_eV": {"HSE06": 6.54, "DD-r²SCAN": 8.62, "HISS": 7.81, "r²SCAN": 5.69}, "level_above_valence_band_eV": {"HSE06": 0.08, "DD-r²SCAN": 0.8, "HISS": 0.31, "r²SCAN": -0.14}, "distance_between_the_minima_u½Å": {"HSE06": 1.04, "DD-r²SCAN": 1.19, "HISS": 1.19, "r²SCAN": 0.56}, "longest_move_of_an_atom_Å": {"HSE06": 0.09, "DD-r²SCAN": 0.1, "HISS": 0.1, "r²SCAN": 0.06}, "part_of_each_relaxation_energy_from_ions_beyond_the_cell_eV": 0.42, "states": [{"charge": 1, "net_spin_μB": 1, "structure_in_HSE06": "One Zn lies on a 6-fold site of Mg, with 6 O at 2.04 to 2.14 Å.", "relaxation_is_a_rough_one_from_an_extended_curve_in": "HSE06, HISS and r²SCAN", "relaxation_energy_eV": {"HSE06": 0.77, "DD-r²SCAN": 0.87, "HISS": 0.88, "r²SCAN": 0.52}, "phonon_energy_meV": {"HSE06": 52, "DD-r²SCAN": 54, "HISS": 54, "r²SCAN": 40}, "Huang_Rhys_factor": {"HSE06": 11.0, "DD-r²SCAN": 13.0, "HISS": 13.0, "r²SCAN": 7.2}}, {"charge": 0, "net_spin_μB": 0, "structure_in_HSE06": "One Zn lies on a 6-fold site of Mg, with 6 O at 2.13 Å.", "relaxation_energy_eV": {"HSE06": 0.91, "DD-r²SCAN": 1.04, "HISS": 1.04, "r²SCAN": 0.57}, "phonon_energy_meV": {"HSE06": 62, "DD-r²SCAN": 61, "HISS": 61, "r²SCAN": 64}, "Huang_Rhys_factor": {"HSE06": 13.0, "DD-r²SCAN": 15.0, "HISS": 15.0, "r²SCAN": 7.1}}], "electron_capture": {"reaction": "Zn_Mg(+1) + e⁻ → Zn_Mg(0)", "centre": "attractive", "energy_released_eV": {"HSE06": 6.46, "DD-r²SCAN": 7.83, "HISS": 7.5, "r²SCAN": 5.83}, "barrier_rests_on_an_extended_curve_in": "r²SCAN", "barrier_on_the_curves_eV": {"HSE06": "over 2.5", "DD-r²SCAN": "over 2.5", "HISS": "over 2.5", "r²SCAN": "over 2.5"}, "Marcus's_barrier_eV": {"HSE06": "over 2.5", "DD-r²SCAN": "over 2.5", "HISS": "over 2.5", "r²SCAN": "over 2.5"}, "emitted_light_eV": {"HSE06": 5.56, "DD-r²SCAN": 6.79, "HISS": 6.46, "r²SCAN": 5.26}, "its_width_at_0_K_eV": {"HSE06": 0.63, "DD-r²SCAN": 0.66, "HISS": 0.67, "r²SCAN": 0.54}, "doubts_on_the_cross_section": "In HSE06 the capture releases over three times its relaxation energy, where one vibration gives far too little, and other routes usually take over. An attractive centre often captures much faster through its hydrogen-like states.", "direct_multiphonon_cross_section_at_300_K_cm²": {"HSE06": "under 1e-24", "DD-r²SCAN": "under 1e-24", "HISS": "under 1e-24", "r²SCAN": "under 1e-24"}, "in_HSE06": {"coupling_eV_per_u½Å": 0.0065, "coupling_taken_at": "Zn_Mg(+1)", "Sommerfeld_factor_at_300_K": 9.9}}, "hole_capture": {"reaction": "Zn_Mg(0) + h⁺ → Zn_Mg(+1)", "centre": "neutral", "energy_released_eV": {"HSE06": 0.08, "DD-r²SCAN": 0.8, "HISS": 0.31, "r²SCAN": -0.14}, "barrier_rests_on_an_extended_curve_in": "HSE06, DD-r²SCAN and r²SCAN", "barrier_on_the_curves_eV": {"DD-r²SCAN": 0.0}, "Marcus's_barrier_eV": {"HSE06": 0.17, "DD-r²SCAN": 0.01, "HISS": 0.11, "r²SCAN": 0.22}, "absorbed_light_that_frees_the_carrier_eV": {"HSE06": 0.98, "DD-r²SCAN": 1.83, "HISS": 1.35, "r²SCAN": 0.43}, "direct_multiphonon_cross_section_at_300_K_cm²": {"HSE06": 7.3e-19, "DD-r²SCAN": 2.3e-16, "HISS": 9.2e-18, "r²SCAN": 1.3e-20}, "its_range_among_the_hybrids_in_decades": 2.5, "in_HSE06": {"coupling_eV_per_u½Å": 0.0081, "coupling_taken_at": "Zn_Mg(+1)", "Sommerfeld_factor_at_300_K": 1.0, "coefficient_at_300_K_cm³_per_s": 5.7e-12, "cross_section_cm²": {"150 K": 3.3e-19, "450 K": 1.7e-18}, "its_activation_energy_near_300_K_eV": 0.05}}, "agreement_between_methods": {"the_level_lies": {"in the gap's lower half": "HSE06, DD-r²SCAN and HISS", "outside the gap": "r²SCAN"}, "the_lower_barrier_on_the_curves_is": {"the hole's": "HSE06, DD-r²SCAN, HISS and r²SCAN"}, "the_electron's_capture_is": {"inverted": "HSE06, DD-r²SCAN, HISS and r²SCAN"}, "the_hole's_capture_is": {"not inverted": "HSE06, DD-r²SCAN, HISS and r²SCAN"}, "range_of_λ_among_the_hybrids_as_percent_of_its_mean": 14}, "atoms_in_HSE06": {"orbital_that_takes_the_carrier": "By Löwdin's projections at x = 0.5 and one k-point, which can make like atoms differ, it has 17% on O1 (mostly p), 17% on O2 (mostly p), 15% on O3 (mostly p), 15% on O4 (mostly p) and 9% on Zn1 (mostly d), and 7% on the half of the atoms that is furthest from the defect.", "bonds_and_near_distances_that_change_most_Å_from_+1_to_0": ["Mg4–O2 2.210 → 2.087", "Mg3–O1 2.210 → 2.087", "Mg2–O4 2.205 → 2.087", "O3–Mg1 2.205 → 2.087", "O2–Zn1 2.040 → 2.127", "O1–Zn1 2.040 → 2.127"], "columns": "atom | place at x = 0, in Å from the defect's middle | move to x = 1, in Å | moments at x = 0 and 1, in μB | Bader charges likewise", "nearest_atoms": ["Zn1 | 0.00 0.00 0.00 | 0.00 0.00 0.00 | 0.13 0.00 | 1.41 1.31", "O1 | 0.00 0.00 -2.04 | 0.00 0.00 -0.09 | 0.19 0.00 | -1.51 -1.67", "O2 | 0.00 0.00 2.04 | 0.00 0.00 0.09 | 0.19 0.00 | -1.51 -1.67", "O3 | 2.04 0.00 0.00 | 0.08 0.00 0.00 | 0.18 0.00 | -1.52 -1.67", "O4 | -2.04 0.00 0.00 | -0.08 0.00 0.00 | 0.18 0.00 | -1.52 -1.67", "O5 | 0.00 2.14 0.00 | 0.00 -0.01 0.00 | -0.01 0.00 | -1.67 -1.67", "O6 | 0.00 -2.14 0.00 | 0.00 0.01 0.00 | -0.01 0.00 | -1.67 -1.67", "Mg1 | 4.25 0.00 0.00 | -0.04 0.00 0.00 | 0.01 0.00 | 1.74 1.74", "Mg2 | -4.25 0.00 0.00 | 0.04 0.00 0.00 | 0.01 0.00 | 1.74 1.74", "Mg3 | 0.00 0.00 -4.25 | 0.00 0.00 0.04 | 0.01 0.00 | 1.74 1.74", "Mg4 | 0.00 0.00 4.25 | 0.00 0.00 -0.04 | 0.01 0.00 | 1.74 1.74"]}, "curves_in_HSE06": {"columns": "x | Q in u½Å | the cell's energy in eV above its own minimum, of Zn_Mg(+1) | of Zn_Mg(0). Brackets mark a point that the curve leaves out, as one charge's electrons are changing their state there or before it, and a dash one that wasn't obtained.", "points": ["-2.50 | -2.59 | 2.619 | 6.048", "-1.87 | -1.94 | 1.414 | 4.021", "-1.26 | -1.30 | 0.614 | 2.463", "-0.65 | -0.68 | 0.159 | 1.317", "0.00 | 0.00 | 0.000 | 0.485", "0.25 | 0.26 | 0.021 | 0.274", "0.50 | 0.52 | 0.080 | 0.122", "0.75 | 0.78 | (0.158) | 0.031", "1.00 | 1.04 | (0.211) | 0.000", "1.54 | 1.59 | (0.351) | 0.144", "2.09 | 2.17 | (0.781) | 0.610", "2.63 | 2.73 | (1.543) | 1.416", "3.18 | 3.30 | (2.702) | 2.624"]}, "host_crystal": {"primitive_cell_Å": ["2.1019 -2.1019 0.0000", "-2.1019 0.0000 -2.1019", "2.1019 2.1019 0.0000"], "supercell_matrix": [[1, 4, 5], [-1, -2, 3], [3, -2, -1]], "nearest_image_Å": 12.6, "means_over_directions_in_r²SCAN": {"optical_permittivity": 3.01, "static_permittivity": 9.8, "mean_longitudinal_optical_phonon_meV": 89}, "masses_of_one_band_and_valley_in_HSE06": {"electron": {"density_of_states": 0.36, "harmonic_mean": 0.36}, "hole": {"density_of_states": 2.3, "harmonic_mean": 0.86}}}, "notes_on_the_results": {"notes_with_values_in_HSE06_unless_they_name_another_method": ["In DD-r²SCAN the carrier changes its orbital on the defect between the minima. The curves keep to one orbital, so barriers beyond that change are less sure.", "In r²SCAN the level lies outside the gap, so one of the two charges would give up its carrier to a band."]}, "run_times": ["HSE06 relaxation and search for lower electronic states in our DFT code, 3 runs (160 atoms): 18 to 27 s each on one H100.", "HSE06 in our DFT code: both charges' relaxations, the points of both curves, and the searches for lower electronic states (160 atoms): 150 s on one H100.", "HSE06 relaxation of the perfect supercell, and band edges in the primitive cell, in our DFT code (160 atoms): 14 s on one H200.", "HSE06 electron–phonon couplings with the band edges in our DFT code (160 atoms): 76 s on one H100.", "DD-r²SCAN in our DFT code: both charges' relaxations, the points of both curves, and the searches for lower electronic states (160 atoms): 218 s on one H100.", "DD-r²SCAN relaxation of the perfect supercell, and band edges in the primitive cell, in our DFT code (160 atoms): 20 s on one H200.", "HISS in our DFT code: both charges' relaxations, the points of both curves, and the searches for lower electronic states (160 atoms): 198 s on one H100.", "HISS relaxation of the perfect supercell, and band edges in the primitive cell, in our DFT code (160 atoms): 35 s on one H200.", "r²SCAN in our DFT code: both charges' relaxations, the points of both curves, and the searches for lower electronic states (160 atoms): 688 s on 32 vCPUs (AMD EPYC 9755).", "r²SCAN relaxation of the perfect supercell, and band edges in the primitive cell, in our DFT code (160 atoms): 13 s on 32 vCPUs (AMD EPYC)."]}